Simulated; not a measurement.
{"formula": "Fe2Co3Ir2", "space_group": "C2/m", "property": "electric field gradients and quadrupole couplings", "method": {"name": "r²SCAN", "program": "dft", "known_error": "These runs use the DFT code's usual PAW data, as the ground state did."}, "notes": ["The gradients are for atoms at rest. Vzz is the tensor's principal value of largest size. A coupling is the size of eQVzz/h, for the isotope's tabulated quadrupole moment Q (Stone, IAEA, INDC(NDS)-0833, 2021). A site's number counts its element's sites in the structure's order.", "Spin–orbit coupling is left out, which can move the gradients at and beside Ir. In our tests it moved some heavy elements' by next to nothing, and Bi's in Bi₂Se₃ by over half.", "The gradients are those of the magnetic state, whose order, uneven filling of the orbitals or slight distortion can give a site a gradient or an asymmetry that the structure's symmetry forbids. Where it makes a site's atoms differ, the largest is given. An NQR line leaves out the hyperfine field of that order, which would split it.", "The remaining notes are on the crystal's structure and ground state.", "r²SCAN puts the magnetic metals Cr, Fe and Co too low in energy beside many of their compounds, so one that has been made can seem unstable, most of all where that element is among its competing phases.", "r²SCAN can give a metal moments that are too large, or that the real one lacks, and can choose the wrong order."], "caution": "Some of these results are doubtful; see the notes after them.", "values": {"sites": {"Fe": {"Vzz_1e21_V_per_m2": -1.17, "asymmetry": 0.08}, "Co1": {"Vzz_1e21_V_per_m2": -3.51, "asymmetry": 0.78, "isotope": "59Co", "quadrupole_coupling_size_MHz": 35.7, "highest_NQR_line_MHz": 7.16}, "Co2": {"Vzz_1e21_V_per_m2": -2.44, "asymmetry": 0.09, "isotope": "59Co", "quadrupole_coupling_size_MHz": 24.8, "highest_NQR_line_MHz": 5.3}, "Ir": {"Vzz_1e21_V_per_m2": 4.01, "asymmetry": 0.81, "Vzz_axis": "along b", "isotope": "191Ir", "quadrupole_coupling_size_MHz": 79.1, "highest_NQR_line_MHz": 43.7}}}, "structure": {"cell": {"a": 8.342, "b": 3.61, "c": 5.782, "beta": 97.65}, "sites": [["Fe", "4i", 0.4252, 0, 0.2688], ["Co", "2a", 0, 0, 0], ["Co", "4i", 0.2883, 0, 0.8642], ["Ir", "4i", 0.1415, 0, 0.4268]], "relaxed_in": "r²SCAN", "starting_structure": "a calculated one from the Alexandria database"}, "ground_state": {"method": "r²SCAN", "program": "dft", "energy_above_hull_meV_per_atom": 127, "magnetic_order": "ferromagnetic", "kind_of_order_is_decided_in_this_method": false}, "notes_on_the_results": {"notes": ["By Löwdin's projections in the DFT code, Ir's d orbitals hold 8.07 electrons, and dxy + dx²−y² − (dxz + dyz)/2 − dz² is −0.02, with z along the axis of Vzz. These counts move charge from anions to cations, so they compare only between sites with like neighbours, and to about 0.03 electron. A positive imbalance makes Vzz more positive, but uneven p orbitals, which aren't counted, often outweigh it.", "The gradient at Ir is less sure than the known error says.", "At Fe, Co1 and Co2, a coarser mesh of k-points may change the gradient by up to a quarter, or by 0.04 × 10²¹ V/m² where it is small.", "Where the asymmetry is near 1, Vzz's sign and axis say little.", "The remaining notes are on the crystal's structure and ground state.", "The magnetic order is undecided, since the lowest states are too close to rank with confidence."]}, "run_times": {"this_property": ["r²SCAN single point with electric field gradients (7 atoms, 4,608 k-points, spin-polarised): 88 s on 16 vCPUs (Intel Xeon).", "r²SCAN single point with electric field gradients on a coarser k-mesh as a check (7 atoms, 2,160 k-points, spin-polarised): 1.9 min on 16 vCPUs (Intel Xeon).", "r²SCAN single point (7 atoms, 1,296 k-points, spin-polarised): 1.9 min on 16 vCPUs (Intel Xeon).", "Together these used 83 vCPU-minutes."]}}